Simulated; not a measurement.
{"formula": "NaCdSb", "space_group": "Pnma", "property": "dielectric response", "method": {"name": "r²SCAN perturbation theory for the field, and r²SCAN+rVV10 finite displacements for the vibrations, at 0 K", "program": "dft", "known_error": "In our tests against measurements, in r²SCAN, electronic permittivities of main-group and closed-shell compounds were typically 4% too high (65 crystals), and static ones from 20 to 40 were 16% off (20, mostly measured at room temperature)."}, "notes": ["In our tests on crystals that have gaps under 1.5 eV and no Pb or Bi, the electronic permittivity was up to 40% off.", "The indices and the reflectance, at normal incidence, hold well below the gap and above the vibrations, and the polarisability is by Clausius and Mossotti's relation. A single permittivity is a mean over directions, and the single index and the reflectance follow from the mean electronic permittivity. The principal indices are listed lowest first, and the birefringence is their spread.", "Tensors have x along a and y in the plane of a and b, and a Born tensor is that of the atom at its site's listed position, with a row for each direction of the field.", "The listed frequencies are harmonic, at Γ and transverse, with each degenerate set given once. Stability away from Γ wasn't calculated.", "The remaining notes are on the crystal's structure and ground state.", "A real form can lie above another if it is made at high pressure or temperature. DFT can also misrank two forms, as r²SCAN puts rutile above anatase, and hcp Co above bcc.", "The ground state's two gaps alone don't show whether spin–orbit coupling has inverted the bands.", "With spin–orbit coupling a gap in r²SCAN+rVV10 is usually too narrow, unless the bands are inverted, so it needn't be nearer the real one than the gap without."], "caution": "Some of these results are doubtful; see the notes after them.", "values": {"static_permittivity": 22.6, "electronic_permittivity": 13.7, "ionic_permittivity": 8.83, "refractive_index": 3.7, "principal_refractive_indices": [3.42, 3.819, 3.86], "birefringence": 0.44, "reflectance_below_the_gap": 0.331, "electronic_polarisability_Å3_per_formula_unit": 15.3, "static_permittivity_tensor": [[21.7, 0, 0], [0, 22.7, 0], [0, 0, 23.3]], "electronic_permittivity_tensor": [[11.7, 0, 0], [0, 14.6, 0], [0, 0, 14.9]], "born_charges_e": [{"site": "Na", "mean": 1.29, "tensor": [[1.32, 0, -0.09], [0, 1.31, 0], [0.17, 0, 1.22]]}, {"site": "Cd", "mean": 2.13, "tensor": [[1.84, 0, 0.78], [0, 2.15, 0], [0.29, 0, 2.39]]}, {"site": "Sb", "mean": -3.41, "tensor": [[-3.16, 0, -0.27], [0, -3.46, 0], [-0.53, 0, -3.61]]}], "infrared_active_frequencies_cm-1": [57, 74, 98, 101, 117, 118, 126, 128, 135, 147, 153, 165], "permittivity_that_each_adds": [0.0, 1.24, 0.08, 0.02, 1.08, 0.57, 2.2, 1.42, 1.62, 0.45, 0.09, 0.05], "other_optical_frequencies_cm-1": [40, 41, 41, 48, 48, 58, 90, 98, 108, 108, 111, 114, 122, 131, 134, 137, 144, 149, 151, 153, 157], "highest_polar_longitudinal_frequency_cm-1": 170}, "structure": {"cell": {"a": 7.922, "b": 4.71, "c": 8.49}, "sites": [["Na", "4c", 0.0148, 0.25, 0.1806], ["Cd", "4c", 0.1495, 0.25, 0.5761], ["Sb", "4c", 0.2747, 0.25, 0.8943]], "relaxed_in": "r²SCAN+rVV10", "starting_structure": "a calculated one from the Materials Project"}, "ground_state": {"method": "r²SCAN+rVV10", "program": "dft", "energy_above_hull_meV_per_atom": 10, "magnetic_order": "none"}, "notes_on_the_results": {"notes": ["The least direct gap is only 0.40 eV in r²SCAN+rVV10, whose gaps are usually too narrow, so the electronic permittivity and the figures that grow with it may be too large. In our tests r²SCAN's ε∞ was 7% above measurement in GaAs, but 29% in Cu₂O, whose band edge has d states.", "Of the 8.83 that the ions add to the mean permittivity, 2.20 comes from the vibration at 126 cm⁻¹ (kinetic energy 55% Na, 32% Sb and 14% Cd), 1.62 from that at 135 cm⁻¹ (50% Cd and 50% Sb) and 1.42 from that at 128 cm⁻¹ (56% Sb, 32% Na and 11% Cd). The lowest vibration that adds 0.1 or more is at 74 cm⁻¹ (50% Cd and 42% Sb), and adds 1.24. The polar vibrations' mean frequency, weighted by what each adds and taken over inverse squares, is 113 cm⁻¹.", "The lowest optical vibration's kinetic energy is 57% Cd and 43% Sb, and the highest one's 88% Na.", "Spin–orbit coupling may invert the bands, and these values, which leave it out, could then be far off.", "The structure's symmetry forbids piezoelectricity.", "The remaining notes are on the crystal's structure and ground state.", "The crystal lies 10 meV per atom above another structure of this formula, one from our own calculations in space group P6_3mc.", "In r²SCAN+rVV10, a gap as narrow as this crystal's is often half the real one, or less."]}, "run_times": {"this_property": ["r²SCAN+rVV10 finite-difference Γ-point phonons with their ground state (12 atoms, 128 k-points): 2.2 min on 16 vCPUs (Intel Xeon).", "r²SCAN DFPT permittivity and Born charges with their ground state (12 atoms, 128 k-points, 686-point k-mesh for the density and further k-points of its own for the field's response): 7.8 min on 16 vCPUs (Intel Xeon).", "Together these used 2.6 vCPU-hours."]}}